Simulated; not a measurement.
{"formula": "La5As2O10Br", "space_group": "C2/m", "property": "relaxed structure and formation energy", "method": {"name": "r²SCAN", "program": "dft", "known_error": "On oxides and halides in our tests, it missed measured formation enthalpies by 0.07 eV per atom and volumes by 1% on average. Its competing phases and elements may have used any of our builds. Put on one zero, their energies agreed within 0.13 meV per atom in nine of ten, but about one magnetic run in fifty ended in another state."}, "notes": ["A learned potential took the relaxation's first steps, and DFT finished it. No distortion of lower symmetry was looked for, except any that an order of spins or orbitals brings, so the crystal may be unstable against one.", "The hull is built from a list of measured and predicted phases of these elements, in the same method. Most of those were relaxed by a learned potential and then loosely by DFT, which in a few left the potential's cell as it was.", "A label such as La1 counts that element's sites, in the structure's order.", "Our list of phases has no other structure of this formula, so none was compared.", "The gap in r²SCAN is typically 20 to 30% too narrow, by our tests."], "values": {"formation_energy_eV_per_atom": -3.091, "energy_above_hull_meV_per_atom": 0, "cohesive_energy_eV_per_atom": 6.15, "band_gap_eV": 3.54, "gap_is_direct": false, "least_direct_gap_eV": 3.6, "density_g_per_cm3": 5.88, "volume_Å3_per_atom": 17.02, "magnetic_order": "none", "dimensions_of_bonding": 3, "is_polar": false, "nearest_neighbours_Å": {"As–O": 1.76, "La–O": 2.34, "O–Br": 3.33}, "neighbours": {"La1": "8 O (4 at 2.49 and 4 at 2.56 Å) [LaO₈ cube]", "La2": "6 O (2 at 2.39, 2 at 2.42 and 2 at 2.61 Å) and 1 Br at 3.45 Å", "La3": "6 O at 2.34 to 2.72 Å and 2 Br at 3.49 Å", "As": "3 O (1 at 1.76 and 2 at 1.80 Å) [AsO₃ trigonal pyramid]", "O1": "1 As at 1.76 Å and 2 La at 2.39 and 2.72 Å", "O2": "4 La at 2.34 to 2.49 Å", "O3": "1 As at 1.80 Å and 3 La (2 at 2.56 and 1 at 2.61 Å)", "Br": "4 O at 3.33 Å and 6 La (2 at 3.45 and 4 at 3.49 Å)"}, "shortest_distances_of_other_pairs_Å": {"La–As": 3.39, "La–La": 3.79}, "lowest_mixture_of_other_formulas": [{"formula": "La3As2O7Br", "space_group": "P4_2/mnm", "share_of_atoms": 0.722, "formation_energy_eV_per_atom": -2.829, "structure_is_from": "the Materials Project"}, {"formula": "La2O3", "space_group": "P-3m1", "share_of_atoms": 0.278, "formation_energy_eV_per_atom": -3.683, "structure_is_from": "the Materials Project"}], "energy_above_that_mixture_meV_per_atom": -26}, "structure": {"cell": {"a": 12.78, "b": 5.786, "c": 9.343, "beta": 117.5}, "sites": [["La", "2a", 0, 0, 0], ["La", "4i", 0.25, 0, 0.8683], ["La", "4i", 0.4971, 0, 0.7072], ["As", "4i", 0.2187, 0, 0.3849], ["O", "4i", 0.3557, 0, 0.3829], ["O", "8j", 0.1197, 0.2548, 0.9166], ["O", "8j", 0.1435, 0.2313, 0.2471], ["Br", "2c", 0, 0, 0.5]], "relaxed_in": "r²SCAN", "before_relaxation": {"source": "a guess, made by putting other elements into another crystal's structure, and relaxing or resizing it with learned potentials", "space_group": "C2/m", "cell": {"a": 12.743, "b": 5.779, "c": 9.302, "beta": 117.05}, "sites": [["La", "2a", 0, 0, 0], ["La", "4i", 0.2508, 0, 0.8674], ["La", "4i", 0.4983, 0, 0.708], ["As", "4i", 0.2183, 0, 0.3864], ["O", "4i", 0.3563, 0, 0.386], ["O", "8j", 0.1203, 0.2547, 0.9168], ["O", "8j", 0.1434, 0.2311, 0.2472], ["Br", "2c", 0, 0, 0.5]]}}, "notes_on_the_results": {"notes": ["Through its 8 O, La1 shares edges with 10 La and 2 As. Through its 6 O and 1 Br, La2 shares edges with 9 La, and corners with 3 La and 2 As. Through its 6 O and 2 Br, La3 shares a face with 1 La, edges with 6 La, and corners with 6 La and 4 As. Through its 3 O, As shares an edge with 1 La, and corners with 6 La.", "The formation energy is relative to double hcp La, black As (not its usual form), O₂ molecules and solid Br₂.", "The relaxed crystal is itself among the listed phases, one built by analogy with a form of Pr₅As₂O₁₀Cl.", "No moments survive from a start with parallel spins.", "The band gap is indirect, from a point near k = (0.23, 0.43, 0.09) to Γ. The least direct gap lies at Γ. Here k is in the reciprocal axes of the conventional cell."]}, "run_times": {"relaxation_and_ground_state": ["The learned potential PET-MAD, first guess at the structure, which DFT may not use (18 atoms): 13 s on 4 vCPUs (AMD EPYC).", "r²SCAN single point (18 atoms, 30 k-points, spin-polarised): 26 s on 4 vCPUs (Intel Xeon).", "r²SCAN single point (18 atoms, 162 k-points): 15 s on 16 vCPUs (Intel Xeon).", "r²SCAN relaxation (18 atoms, 30 k-points, 7 steps): 13 s on 16 vCPUs (Intel Xeon).", "r²SCAN single point with band energies (18 atoms, 30 k-points, bands at 78 k-points): 27 s on 16 vCPUs (Intel Xeon).", "r²SCAN single point with band energies, 2 runs (18 atoms, 30 k-points): 23 s (bands at 20 k-points) and 36 s (bands at 15 k-points) on 4 vCPUs (Intel Xeon).", "Together these used 21 vCPU-minutes."]}}